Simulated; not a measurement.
{"material": "amorphous SiO₂/largely crystalline HfO₂ with an oxide layer of 75% Ta and 25% Sr", "family": "dipole layers between amorphous silica and largely crystalline hafnia", "design": {"dopant": "Ta", "codopant": "Sr", "share": 25}, "added_cations_1e14_per_cm2": {"Sr": 1.81, "Ta": 5.44}, "method": "Learned potentials made this structure. NEP89 quenched the two films, and PET-MAD relaxed them, and then, with every mass set to 25 u, melted the middle of the stack at 5000 K, held it at 3200 K for 4.5 ps, cooled it to 1400 K in 9 ps and then to 100 K, and relaxed it. r²SCAN at 500 eV (PAW, Γ point, dipole correction) then relaxed it for up to 12 steps, towards 0.12 eV/Å. Atoms tagged 0 stayed where the potentials put them, and those tagged 2 moved as one body. The undoped stacks' and crystalline oxides' values were calculated beforehand in the DFT code, with the same PAW files. A threshold shift is the vacuum step of a blank, which is the same stack with a layer of HfO₂, less this stack's.", "check_against_measurements": "This method missed its check: for six elements, differences between mean shifts were 0.32 V off, where 0.25 was allowed and predicting no change gives 0.44. That supports a large change's direction, and not its size. The other quantities are unchecked. Measured with Sr alone, in other stacks: the most negative of five caps of unknown dose (Kirsch et al., Applied Physics Letters, 2008), whose shifts were 0.25 to 0.6 V in size (Sivasubramani et al., VLSI Symposium 2007).", "limits": "There is no silicon channel, gate metal or fixed charge, and the layer was put at the interface by hand. The potentials have no explicit long-range electrostatics. PET-MAD's energies favour large dipoles more than r²SCAN's do, so it probably exaggerates differences between layers. The slab's free faces can set its gap. The melt's height is fixed by an assumed volume for each oxide, which the added thickness mostly repeats.", "note": "This is one small glass. Its step scatters from glass to glass by 0.6 to 1.2 V, depending on the layer, so only the mean of many is a prediction. A state's shares are as the DFT code divides it among the atoms, and another division would give other shares.", "zero_of_the_shifts": "The blank only adds HfO₂ to HfO₂, which should shift nothing, yet its vacuum step lies 0.26 ± 0.05 V from that of the stack with no layer, for an unknown cause. So the zero of these shifts is unsure by about that much, and those from the blank were mostly more negative than the measured ones.", "threshold_shift_of_all_cells_V": {"mean": -0.465, "standard_error": 0.065, "cells": 127, "mean_from_the_stack_with_no_layer": -0.205}, "r2SCAN": {"vacuum_step_hafnia_less_silica_eV": -0.588, "slab_gap_eV": 3.802, "highest_filled_state_shares": {"O": 0.95, "Si": 0.0, "Hf": 0.05, "Ta": 0.0, "Sr": 0.0}, "lowest_empty_state_shares": {"O": 0.37, "Si": 0.0, "Hf": 0.1, "Ta": 0.52, "Sr": 0.0}, "threshold_shift_V": -0.146, "largest_force_left_eV_per_angstrom": 0.454, "dopants": {"Sr": {"effective_coordination_number": 4.38, "oxygen_bond_angstrom": 2.527, "share_of_its_oxygens_on_Si": 0.64, "share_of_its_oxygens_on_Hf": 0.09}, "Ta": {"effective_coordination_number": 4.46, "oxygen_bond_angstrom": 1.899, "share_of_its_oxygens_on_Si": 0.12, "share_of_its_oxygens_on_Hf": 0.72}}, "Si_O_Si_bridges": 45, "oxygens_on_one_Si": 6, "O_O_bonds": 0}, "structure_from_the_learned_potentials": {"cell_angstrom": [10.5, 10.5, 30.0], "elements": "O O Si O O O O O O O Si O O O Si Si O O Si Si O O Si Si O O Si O Si Si O Si Si Si Si Si O Si Si O Si O Si O O O O O Si O O O O O O Si O O O O O O O Si O O Si O O O O O O Hf Hf Hf O O O Hf O O O O O Hf O O O Hf Hf Hf O O O Hf O O O O O Hf O O O O O O O Hf O O O O Hf O Hf O O Hf Hf O O O Hf O O O O O Hf O Hf Hf Hf Hf O Hf O O O Hf O Hf Ta O O O Ta O O O O O O O O Ta Sr O O Ta Ta O O O O Ta Sr", "tags": "1010001011010010111101101000001110001111111110101111000010000010000101112211222121112211111212222121121221212212111112122111222222211112111222211111111111111111111111111", "positions_angstrom": [[8.464, 8.926, 10.194], [10.096, 2.97, 6.286], [1.106, 9.617, 11.343], [10.276, 7.886, 8.409], [8.275, 9.634, 7.766], [0.673, 5.413, 7.528], [8.336, 4.665, 10.646], [6.567, 9.819, 5.621], [1.139, 6.412, 10.003], [0.726, 0.565, 11.976], [7.968, 6.648, 6.635], [7.664, 8.163, 12.503], [10.433, 0.871, 7.83], [6.603, 4.826, 8.627], [6.368, 7.257, 12.045], [10.237, 1.318, 6.276], [4.275, 4.427, 13.422], [9.878, 2.068, 13.591], [9.782, 1.27, 12.202], [1.676, 5.043, 10.683], [8.426, 7.992, 5.779], [3.298, 2.754, 11.421], [5.807, 4.507, 12.91], [3.906, 7.888, 8.185], [4.968, 8.051, 12.138], [9.047, 0.356, 5.652], [1.273, 0.52, 8.662], [5.052, 3.951, 6.805], [8.095, 9.594, 6.153], [8.754, 8.41, 8.718], [5.923, 4.178, 11.29], [4.105, 9.096, 11.182], [3.084, 2.795, 9.82], [2.573, 0.771, 6.122], [4.541, 2.48, 7.256], [5.128, 10.182, 6.286], [2.518, 8.968, 11.807], [0.668, 2.468, 14.536], [8.808, 9.021, 11.756], [4.96, 7.569, 16.586], [6.829, 5.056, 10.216], [4.72, 0.025, 11.333], [3.063, 3.438, 12.9], [2.597, 4.32, 9.543], [2.4, 5.214, 12.092], [2.347, 10.496, 7.557], [6.608, 3.422, 13.821], [4.578, 6.407, 8.036], [9.523, 3.632, 10.297], [0.378, 4.108, 10.988], [6.581, 6.628, 10.57], [9.239, 2.161, 10.957], [7.896, 7.128, 8.204], [5.435, 1.147, 6.968], [3.135, 2.264, 6.46], [9.962, 4.317, 7.248], [8.647, 0.058, 12.326], [4.354, 2.448, 8.863], [2.32, 7.533, 7.946], [6.473, 6.124, 6.278], [8.878, 5.3, 6.525], [1.109, 0.936, 5.441], [4.054, 8.464, 9.688], [0.96, 6.769, 8.422], [9.624, 3.639, 8.695], [4.681, 8.892, 7.171], [5.628, 5.337, 7.428], [1.853, 1.805, 9.435], [3.78, 10.468, 5.362], [10.397, 8.605, 11.86], [1.616, 3.453, 13.669], [1.039, 9.843, 9.747], [5.764, 5.666, 22.627], [7.019, 2.164, 24.209], [8.638, 3.752, 18.931], [5.946, 2.253, 20.501], [8.488, 5.669, 22.814], [5.765, 2.165, 22.627], [5.727, 0.416, 24.584], [3.515, 8.91, 17.174], [5.726, 7.421, 24.583], [2.122, 7.519, 16.621], [1.834, 7.11, 20.371], [7.545, 1.962, 19.126], [0.472, 3.917, 24.575], [9.604, 7.417, 23.102], [0.475, 5.718, 15.449], [9.834, 7.299, 20.957], [7.419, 6.578, 17.936], [3.314, 0.502, 19.374], [0.974, 1.638, 17.162], [7.021, 9.163, 24.209], [7.16, 0.268, 20.83], [3.24, 2.168, 22.823], [5.768, 9.162, 22.625], [9.602, 3.917, 23.101], [0.473, 0.416, 24.576], [7.073, 7.328, 20.402], [8.489, 9.166, 22.815], [4.785, 3.863, 21.07], [4.366, 5.489, 19.017], [4.352, 7.42, 23.113], [5.52, 1.806, 15.685], [8.169, 7.415, 24.632], [2.914, 3.917, 24.635], [4.65, 7.53, 21.011], [5.726, 3.919, 24.584], [2.053, 2.147, 18.886], [8.167, 3.917, 24.627], [1.764, 9.166, 24.209], [9.764, 3.808, 20.817], [0.472, 7.417, 24.576], [2.743, 0.376, 17.217], [4.018, 9.934, 15.387], [5.601, 5.728, 20.476], [4.632, 2.162, 18.993], [0.777, 2.243, 20.538], [0.515, 5.661, 22.619], [5.041, 4.129, 16.945], [1.766, 5.665, 24.207], [7.021, 5.667, 24.208], [10.019, 2.026, 18.786], [7.712, 8.554, 15.623], [1.788, 4.942, 18.023], [9.602, 0.418, 23.103], [3.237, 9.169, 22.823], [2.913, 0.418, 24.638], [3.238, 5.668, 22.821], [0.512, 2.165, 22.621], [8.168, 0.416, 24.63], [4.353, 0.418, 23.114], [9.719, 0.714, 21.018], [8.73, 7.568, 19.27], [1.072, 8.932, 20.512], [5.894, 9.078, 20.403], [4.354, 3.919, 23.112], [9.88, 5.622, 18.787], [3.515, 3.835, 18.334], [1.89, 3.937, 20.644], [0.514, 9.162, 22.621], [8.485, 2.166, 22.815], [1.766, 2.166, 24.207], [2.912, 7.417, 24.636], [0.743, 5.524, 20.509], [9.538, 9.048, 16.033], [9.994, 0.167, 16.814], [0.127, 2.99, 15.966], [4.643, 0.44, 20.959], [6.692, 7.072, 16.352], [1.837, 0.414, 20.782], [6.322, 6.032, 13.076], [0.082, 8.711, 14.643], [7.066, 4.264, 19.989], [6.775, 5.483, 15.451], [7.875, 3.518, 17.028], [1.531, 1.162, 15.056], [3.694, 2.014, 13.727], [8.574, 0.365, 19.553], [1.74, 6.999, 13.773], [4.791, 9.542, 18.713], [9.876, 7.699, 17.305], [3.619, 1.304, 15.507], [6.405, 3.572, 15.91], [2.898, 2.771, 16.57], [7.59, 9.32, 18.839], [2.308, 9.218, 18.93], [9.961, 9.319, 19.374], [0.814, 6.245, 17.104], [5.917, 1.029, 13.024]]}, "structure_after_r2SCAN": {"cell_angstrom": [10.5, 10.5, 30.0], "elements": "O O Si O O O O O O O Si O O O Si Si O O Si Si O O Si Si O O Si O Si Si O Si Si Si Si Si O Si Si O Si O Si O O O O O Si O O O O O O Si O O O O O O O Si O O Si O O O O O O Hf Hf Hf O O O Hf O O O O O Hf O O O Hf Hf Hf O O O Hf O O O O O Hf O O O O O O O Hf O O O O Hf O Hf O O Hf Hf O O O Hf O O O O O Hf O Hf Hf Hf Hf O Hf O O O Hf O Hf Ta O O O Ta O O O O O O O O Ta Sr O O Ta Ta O O O O Ta Sr", "tags": "1010001011010010111101101000001110001111111110101111000010000010000101112211222121112211111212222121121221212212111112122111222222211112111222211111111111111111111111111", "positions_angstrom": [[8.459, 8.952, 10.184], [10.096, 2.97, 6.286], [1.116, 9.591, 11.347], [10.276, 7.886, 8.409], [8.275, 9.634, 7.766], [0.673, 5.413, 7.528], [8.391, 4.718, 10.63], [6.567, 9.819, 5.621], [1.12, 6.43, 9.988], [0.788, 0.56, 11.966], [7.968, 6.648, 6.635], [7.599, 8.244, 12.472], [10.433, 0.871, 7.83], [6.603, 4.826, 8.627], [6.358, 7.243, 12.052], [10.237, 1.318, 6.276], [4.366, 4.321, 13.368], [10.062, 1.973, 13.692], [9.874, 1.29, 12.238], [1.726, 5.113, 10.712], [8.426, 7.992, 5.779], [3.382, 2.683, 11.377], [5.906, 4.453, 12.853], [3.906, 7.888, 8.185], [4.903, 7.939, 12.152], [9.047, 0.356, 5.652], [1.273, 0.52, 8.662], [5.052, 3.951, 6.805], [8.095, 9.594, 6.153], [8.754, 8.41, 8.718], [5.971, 4.194, 11.234], [4.121, 9.052, 11.18], [3.079, 2.811, 9.798], [2.573, 0.771, 6.122], [4.541, 2.48, 7.256], [5.128, 10.182, 6.286], [2.55, 8.98, 11.779], [0.946, 2.305, 14.544], [8.806, 9.049, 11.741], [5.575, 7.484, 16.358], [6.881, 5.089, 10.194], [4.855, -0.08, 11.324], [3.306, 3.143, 12.918], [2.623, 4.342, 9.563], [2.479, 5.394, 12.052], [2.347, 10.496, 7.557], [6.76, 3.342, 13.666], [4.578, 6.407, 8.036], [9.584, 3.678, 10.311], [0.442, 4.138, 10.996], [6.614, 6.65, 10.576], [9.295, 2.23, 11.048], [7.896, 7.128, 8.204], [5.435, 1.147, 6.968], [3.135, 2.264, 6.46], [9.962, 4.317, 7.248], [8.699, 0.095, 12.33], [4.354, 2.448, 8.863], [2.32, 7.533, 7.946], [6.473, 6.124, 6.278], [8.878, 5.3, 6.525], [1.109, 0.936, 5.441], [4.072, 8.439, 9.686], [0.96, 6.769, 8.422], [9.624, 3.639, 8.695], [4.681, 8.892, 7.171], [5.628, 5.337, 7.428], [1.841, 1.824, 9.417], [3.78, 10.468, 5.362], [10.374, 8.633, 11.864], [1.85, 3.265, 13.6], [1.04, 9.844, 9.749], [6.283, 5.401, 22.551], [7.538, 1.899, 24.132], [9.114, 3.518, 18.843], [6.419, 1.98, 20.429], [9.006, 5.403, 22.738], [6.284, 1.9, 22.55], [6.246, 0.15, 24.507], [4.072, 8.692, 17.107], [6.244, 7.156, 24.507], [2.804, 7.184, 16.675], [2.348, 6.848, 20.302], [8.046, 1.744, 19.127], [0.991, 3.652, 24.499], [10.122, 7.152, 23.025], [1.159, 5.446, 15.452], [10.352, 7.039, 20.865], [7.983, 6.469, 17.717], [3.801, 0.253, 19.31], [1.427, 1.413, 17.13], [7.54, 8.898, 24.132], [7.671, 0.006, 20.779], [3.758, 1.902, 22.746], [6.287, 8.896, 22.549], [10.121, 3.651, 23.024], [0.992, 0.151, 24.5], [7.581, 7.054, 20.262], [9.008, 8.9, 22.738], [5.297, 3.599, 20.98], [4.889, 5.225, 18.913], [4.87, 7.154, 23.037], [5.878, 1.621, 15.538], [8.688, 7.15, 24.555], [3.433, 3.652, 24.559], [5.172, 7.286, 20.917], [6.245, 3.654, 24.507], [2.547, 1.901, 18.838], [8.686, 3.652, 24.551], [2.283, 8.9, 24.132], [10.266, 3.548, 20.714], [0.991, 7.151, 24.5], [3.221, 0.135, 17.133], [4.417, 9.726, 15.257], [6.094, 5.479, 20.4], [5.13, 1.916, 18.885], [1.274, 1.983, 20.489], [1.034, 5.396, 22.543], [5.415, 3.984, 16.758], [2.284, 5.399, 24.131], [7.54, 5.402, 24.132], [10.496, 1.746, 18.716], [8.451, 8.248, 15.384], [2.236, 4.679, 18.17], [10.121, 0.152, 23.026], [3.756, 8.904, 22.746], [3.432, 0.152, 24.562], [3.757, 5.403, 22.745], [1.031, 1.899, 22.544], [8.687, 0.15, 24.554], [4.872, 0.152, 23.038], [10.235, 0.437, 20.95], [9.256, 7.326, 19.175], [1.581, 8.667, 20.445], [6.421, 8.814, 20.317], [4.873, 3.654, 23.035], [10.331, 5.383, 18.69], [4.013, 3.58, 18.285], [2.387, 3.649, 20.667], [1.033, 8.897, 22.544], [9.004, 1.901, 22.738], [2.285, 1.901, 24.131], [3.43, 7.152, 24.56], [1.266, 5.245, 20.404], [10.228, 8.785, 15.919], [10.51, -0.075, 16.72], [0.517, 2.806, 16.022], [5.156, 0.2, 20.867], [7.282, 6.891, 16.115], [2.348, 0.154, 20.722], [6.34, 6.01, 13.094], [0.897, 8.487, 14.627], [7.584, 4.094, 19.873], [7.353, 5.245, 15.301], [8.216, 3.256, 16.967], [1.883, 1.014, 14.991], [4.014, 1.81, 13.629], [9.075, 0.119, 19.493], [2.65, 6.83, 13.887], [5.312, 9.318, 18.62], [10.536, 7.483, 17.248], [4.004, 1.076, 15.431], [6.798, 3.403, 15.789], [3.318, 2.547, 16.523], [8.089, 9.086, 18.78], [2.826, 8.971, 18.857], [10.463, 9.069, 19.301], [1.395, 5.996, 17.101], [6.223, 0.918, 12.881]]}, "run_times": ["melt and quench of 2 cells with the learned potential PET-MAD, 64 runs (169 atoms): 2,132 to 3,980 s each on 4 vCPUs (AMD EPYC, Intel Xeon).", "r²SCAN relaxation, 128 runs (169 atoms): 130 to 752 s each on 16 vCPUs (AMD EPYC, Intel Xeon).", "HSE06 single point, 4 runs (169 atoms): 419 to 652 s each on 16 vCPUs (AMD EPYC)."]}